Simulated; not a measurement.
{"material": "amorphous Hf₇₃Si₂₁Zr₆ oxynitride with 24% N", "family": "amorphous high-κ oxides", "design": {"base": "Hf", "second": "Si", "second_percent": 21, "third": "Zr", "third_percent": 6, "fourth": null, "fourth_percent": 0, "nitrogen": 24}, "nominal_atomic_percent": {"Hf": 26.21, "N": 15.38, "O": 48.72, "Si": 7.54, "Zr": 2.15}, "method": "One cell of this glass, which learned potentials quenched from the melt and DFT then relaxed. One cell's values scatter about the glass's. Springs kept the hot anions from pairing. So fast a quench leaves more disorder than a real glass has, and the composition may really crystallise or unmix. VASP then calculated the cells in r²SCAN+rVV10 at one k-point, without spin. A cell counts as relaxed if no force is over 0.15 eV/Å. A learned potential proposes how the ions follow a strain or a field, and directions in which it slides are pinned. That can leave one cell's modulus a fifth too high. The moduli are Voigt's averages, an upper bound. Neighbours are counted within 1.32 times the cation's usual distance to its three nearest anions, and their means are over the cations. The mean bond length averages each kind of bond's median. The formation energy is from the elements' crystals and molecules, whose runs had their own cutoff and k-meshes, with no correction. The electrons' responses are plain r²SCAN's. The spectrum is of independent electrons on a finer mesh, with the empty bands raised by HSE06's shift. Tauc's line is fitted where α is 30,000 to 200,000 per cm, and no gap is given where it ends well below the cells' lowest transitions. The index is at 633 nm, from ε∞ in a finite field, with that spectrum's dispersion.", "check_against_measurements": {"summary": "Against measurements on dense films and bulk glasses of oxides and oxynitrides, this method's mean error, and its root-mean-square error in a change, were: density 1% low and 5% (45 cases); Young's modulus 18% low and 21% (29 cases); index 1% high and 3% (34 cases); dielectric constant κ 3% low and 37% (76 cases); Tauc gap 13% low and 23% (31 cases, and 1 with no value). Over amorphous materials of all sorts, they were 1% high and 2% for 50 bond lengths, and 1% high and 13% for 53 coordination numbers. No formation energy or thermal conductivity was compared.", "properties": {"density": {"bar": "met", "least_change_taken_as_resolved": "12%"}, "Young's modulus": {"bar": "missed, with an error in a change of 21% (23% among films), against a bar of 11% and 64% for predicting no change", "least_change_taken_as_resolved": "26%"}, "refractive index": {"bar": "missed, with an error in a change of 4.1% among films, against a bar of 3.5% and 19% for predicting no change", "least_change_taken_as_resolved": "7%"}, "dielectric constant κ": {"bar": "missed, with an error in a change of 37% (45% among films), against a bar of 15% and 90% for predicting no change", "least_change_taken_as_resolved": "57%"}, "Tauc gap": {"bar": "missed, with an error in a change of 23%, against a bar of 9% and 39% for predicting no change", "least_change_taken_as_resolved": "26%"}, "mean bond length": {"bar": "missed, with an error in a change of 2.7% among films, against a bar of 2% and 22% for predicting no change", "least_change_taken_as_resolved": "4%"}, "mean coordination number": {"bar": "missed, with an error in a change of 13% (15% among films), against a bar of 10% and 69% for predicting no change", "least_change_taken_as_resolved": "17%"}}}, "atoms_in_the_cell": {"Hf": 27, "N": 16, "O": 50, "Si": 8, "Zr": 2}, "density_g_per_cm3": 8.286, "youngs_modulus_gpa": 170.189, "mean_coordination": 5.811, "mean_bond_length_angstrom": 2.063, "formation_energy_ev_per_atom": -3.044, "bulk_modulus_gpa": 128.018, "shear_modulus_gpa": 66.561, "failures": [], "structure_from_the_learned_potential": {"cubic_cell_side_angstrom": 10.806, "positions_angstrom": {"Hf": [[5.337, 6.373, 9.781], [3.163, 4.396, 8.211], [1.398, 7.941, 10.202], [10.125, 4.584, 4.274], [4.642, 9.313, 4.47], [5.255, 1.825, 5.949], [8.369, 6.489, 7.333], [10.48, 7.844, 1.842], [9.594, 9.045, 4.564], [10.686, 10.304, 8.074], [4.815, 1.044, 2.372], [8.174, 1.741, 8.683], [6.782, 9.674, 7.692], [8.871, 5.131, 10.164], [8.375, 1.626, 5.626], [5.974, 4.511, 7.381], [0.691, 2.072, 6.289], [4.681, 6.579, 2.34], [8.382, 8.525, 10.263], [4.982, 1.796, 9.785], [10.785, 0.057, 0.795], [7.924, 0.008, 2.304], [4.625, 9.575, 10.115], [0.515, 2.892, 9.568], [1.942, 6.952, 4.561], [3.004, 7.711, 7.581], [0.531, 5.502, 7.112]], "N": [[4.4, 6.083, 7.938], [4.197, 3.744, 6.371], [7.175, 5.596, 8.875], [1.317, 4.96, 5.187], [9.019, 1.286, 1.02], [1.633, 0.517, 7.225], [6.021, 7.412, 3.657], [9.762, 1.401, 7.185], [6.81, 2.08, 2.275], [6.947, 2.67, 7.355], [1.59, 9.214, 1.086], [2.161, 3.987, 1.922], [1.16, 3.522, 7.695], [8.954, 6.808, 0.578], [4.633, 2.546, 3.846], [10.33, 9.033, 10.426]], "O": [[10.182, 9.472, 6.365], [6.161, 6.598, 0.889], [10.806, 4.358, 0.142], [5.952, 8.575, 6.038], [3.414, 8.025, 5.57], [3.408, 10.424, 2.904], [6.885, 0.331, 6.34], [9.923, 6.052, 8.589], [4.347, 8.618, 1.166], [4.167, 1.532, 7.754], [5.092, 0.334, 0.535], [9.348, 3.268, 9.262], [9.557, 5.34, 6.138], [6.07, 8.302, 9.417], [3.155, 7.962, 3.091], [8.081, 4.124, 0.942], [2.49, 3.522, 10.058], [4.915, 3.822, 9.145], [0.281, 0.937, 9.752], [10.702, 3.524, 2.541], [3.975, 5.409, 0.491], [5.911, 4.761, 2.797], [3.953, 9.598, 7.853], [3.25, 0.359, 9.637], [8.839, 7.711, 3.066], [8.36, 4.988, 3.636], [7.512, 9.521, 0.871], [1.269, 7.25, 6.447], [8.259, 7.745, 5.516], [8.499, 10.515, 8.779], [4.314, 0.137, 5.45], [6.961, 2.256, 10.333], [0.521, 8.234, 3.861], [1.119, 6.463, 0.758], [9.952, 2.699, 4.935], [6.913, 2.895, 4.821], [8.224, 8.256, 8.145], [3.452, 7.861, 9.752], [9.883, 9.85, 2.372], [3.533, 5.701, 3.812], [0.146, 5.918, 2.79], [6.018, 10.464, 3.258], [1.38, 8.871, 8.426], [6.686, 5.947, 6.079], [1.279, 1.332, 1.696], [1.891, 6.051, 8.609], [1.721, 2.336, 4.192], [5.955, 0.108, 9.023], [4.299, 2.657, 0.843], [8.656, 0.073, 4.315]], "Si": [[6.685, 7.349, 5.186], [1.261, 2.62, 2.629], [7.818, 2.496, 0.956], [0.718, 4.962, 1.523], [2.996, 9.149, 1.961], [3.307, 3.927, 0.659], [6.164, 3.261, 3.38], [3.121, 0.248, 7.966]], "Zr": [[3.146, 3.933, 4.588], [7.679, 6.209, 2.271]]}}, "structure_relaxed_by_dft": {"cubic_cell_side_angstrom": 10.78, "positions_angstrom": {"Hf": [[5.307, 6.359, 9.758], [3.16, 4.385, 8.2], [1.402, 7.862, 10.131], [10.071, 4.56, 4.267], [4.646, 9.291, 4.436], [5.232, 1.813, 5.939], [8.349, 6.474, 7.29], [10.461, 7.816, 1.807], [9.569, 9.023, 4.515], [10.656, 10.251, 8.048], [4.781, 1.06, 2.372], [8.147, 1.693, 8.711], [6.748, 9.643, 7.66], [8.847, 5.105, 10.119], [8.352, 1.624, 5.625], [5.972, 4.485, 7.352], [0.694, 2.068, 6.283], [4.655, 6.572, 2.32], [8.333, 8.477, 10.209], [4.99, 1.816, 9.767], [10.767, 0.023, 0.771], [7.897, 0.005, 2.297], [4.648, 9.576, 10.107], [0.511, 2.862, 9.559], [1.947, 6.948, 4.554], [3.023, 7.723, 7.547], [0.531, 5.492, 7.116]], "N": [[4.372, 6.077, 7.911], [4.168, 3.732, 6.369], [7.165, 5.589, 8.84], [1.297, 4.939, 5.168], [8.99, 1.28, 0.995], [1.639, 0.521, 7.212], [6.002, 7.415, 3.632], [9.743, 1.39, 7.178], [6.804, 2.095, 2.302], [6.918, 2.634, 7.382], [1.575, 9.165, 1.068], [2.145, 3.971, 1.942], [1.155, 3.524, 7.701], [8.938, 6.775, 0.564], [4.63, 2.559, 3.856], [10.313, 8.96, 10.401]], "O": [[10.161, 9.441, 6.326], [6.144, 6.604, 0.866], [0.0, 4.342, 0.14], [5.942, 8.551, 6.015], [3.418, 8.031, 5.547], [3.388, 10.409, 2.899], [6.867, 0.32, 6.312], [9.896, 6.067, 8.573], [4.346, 8.618, 1.172], [4.155, 1.556, 7.761], [5.114, 0.362, 0.545], [9.327, 3.247, 9.243], [9.541, 5.303, 6.128], [6.074, 8.297, 9.378], [3.15, 7.945, 3.081], [8.073, 4.141, 0.965], [2.482, 3.497, 10.048], [4.915, 3.853, 9.138], [0.262, 0.904, 9.714], [10.657, 3.49, 2.53], [3.948, 5.4, 0.508], [5.881, 4.767, 2.766], [4.004, 9.595, 7.839], [3.263, 0.35, 9.633], [8.807, 7.697, 3.036], [8.29, 4.972, 3.664], [7.49, 9.483, 0.855], [1.289, 7.225, 6.438], [8.247, 7.719, 5.479], [8.496, 10.455, 8.771], [4.301, 0.13, 5.449], [6.936, 2.305, 10.331], [0.516, 8.186, 3.831], [1.131, 6.431, 0.784], [9.931, 2.669, 4.908], [6.89, 2.93, 4.86], [8.198, 8.237, 8.084], [3.472, 7.861, 9.733], [9.861, 9.831, 2.36], [3.514, 5.691, 3.798], [0.073, 5.876, 2.771], [6.005, 10.452, 3.243], [1.413, 8.869, 8.396], [6.657, 5.935, 6.059], [1.286, 1.337, 1.634], [1.876, 6.074, 8.625], [1.712, 2.295, 4.174], [5.988, 0.152, 9.007], [4.292, 2.659, 0.861], [8.629, 0.08, 4.295]], "Si": [[6.672, 7.328, 5.153], [1.245, 2.591, 2.617], [7.807, 2.511, 0.979], [0.694, 4.932, 1.531], [2.973, 9.134, 1.951], [3.286, 3.916, 0.674], [6.159, 3.281, 3.398], [3.124, 0.255, 7.954]], "Zr": [[3.125, 3.925, 4.576], [7.664, 6.178, 2.24]]}}, "run_times": ["melt and quench on the learned potential PET-MAD-S 1.6 (with VASP's single points, to correct its pressure), 6 runs (95 to 103 atoms): 5,282 to 6,266 s each on 4 vCPUs (AMD EPYC).", "r²SCAN+rVV10 relaxation in VASP, 6 runs (95 to 103 atoms): 425 to 2,180 s each on 16 vCPUs (AMD EPYC, Intel Xeon).", "r²SCAN response to a field in VASP, 4 runs (103 atoms): 987 to 1,870 s each on 16 vCPUs (AMD EPYC, Intel Xeon).", "r²SCAN+rVV10 force constants in VASP, 4 runs (103 atoms): 463 to 560 s each on 16 vCPUs (AMD EPYC, Intel Xeon).", "r²SCAN+rVV10 elastic constants in VASP, 6 runs (95 to 103 atoms): 799 to 1,395 s each on 16 vCPUs (AMD EPYC, Intel Xeon).", "HSE06 levels in VASP, 4 runs (103 atoms): 157 to 205 s each on 16 vCPUs (AMD EPYC, Intel Xeon).", "r²SCAN optical spectrum in VASP, 4 runs (103 atoms): 528 to 925 s each on 16 vCPUs (AMD EPYC, Intel Xeon)."]}